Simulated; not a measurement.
{"step": "CH3OH* → CH2OH* + H*", "face": "NbSi₂(10-12)", "about": "Part of a network of reactions for the thermal atomic layer deposition of NbSi2 on itself. The slab was cut from the crystal at rev-vdW-DF2's lattice (a = 4.810, c = 6.607 Å), and is 7.6 Å thick, with its lowest 52% of atoms held and Si outermost. In rev-vdW-DF2 it had the lowest surface energy, by only 1 to 3%, of 24 endings of 6 low-index faces that aren't polar, each in its smallest cell, at chemical potentials midway between those of the film's equilibria with its two neighbouring solids. In rev-vdW-DF2's tests of this slab with Cl, CO and an adatom, a finer k-mesh than the energies' moved an energy of adsorption by up to 0.006 eV (0.5%), a wider cell (where the site was the same) by 0.01 eV (1.0%), and more held layers by 0.03 eV (2.5%), where the percentages are of those energies' mean size.", "method": "Plane-wave PAW DFT in our DFT code. rev-vdW-DF2 made the structures and vibrations, from starts that learned potentials proposed, and r²SCAN+rVV10, optB88-vdW and RPBE are single points on those structures. optB88-vdW is close kin to rev-vdW-DF2, so their agreement shows little, and RPBE has no dispersion, so it binds large fragments too weakly. A star marks what is adsorbed. Each fragment is alone in its cell on a clean face, where a film that grows is crowded and rough. Energies are electronic, with no zero-point energy unless they say so. The slab is Nb27Si60, with its lowest 45 atoms held, in a cell of 1.53 nm² by 25 Å, with a dipole correction. Its k-mesh is 2×2 shifted for structures and 3×3 shifted for energies, which are extrapolated from a Gaussian smearing of 0.2 eV. Each energy had a search for lower electronic states. rev-vdW-DF2's also tested for a magnet, and the other methods have spin only where it found one. Wavenumbers are with the slab held still, so by the reduced mass the stretch of a bond to one of its atoms is too low, by up to about half where that atom is much the lighter. Reactants and products are each at their lowest found, and apart, from runs that aren't among those timed here. Free molecules and solids were relaxed in rev-vdW-DF2 too, in cells and meshes of their own, and each method has one cutoff for them and the slab. Atoms count as bonded within 1.22 times the sum of their covalent radii plus 0.1 Å, and hollows of different stacking aren't told apart.", "search": "The learned potential PET-MAD began 18 scans and 40 guesses with the bonds half made, and refined the lowest, which it also tried at 24 other places. Another learned potential climbed from 32 copies of the lowest tops. DFT tried 4 of the lowest paths, and a lower one may exist. Moves between sites and conformers are taken to be faster than the step. One calculator jumped between all these structures, which is the likely cause of any warning on its trajectory's energy.", "known_errors": ["Against 15 barriers of small molecules on Ru, Rh, Ir and NiAl, derived from measurements (three are those of functionals that match molecular beams, one of them RPBE), the mean absolute error was 0.41 eV (46% of the mean size) in rev-vdW-DF2, 0.50 (55%) in r²SCAN+rVV10, 0.35 (39%) in optB88-vdW and 0.16 (18%) in RPBE. On average rev-vdW-DF2 put the 7 from the gas 0.56 eV (77%) too low, the 5 splittings on the surface 0.29 eV (31%) too low and the 3 recombinations 0.28 eV (22%) too high. In rev-vdW-DF2, 29 differences between them of over 0.2 eV (0.87 on average) were 58% off, and 86% had the right sign. So rev-vdW-DF2 missed our pass mark (0.2 eV and 25%, with differences under 50% off and 85% right in sign). RPBE met it. Trends between faces are barely tested. No measured case had a halogen, a precursor or a large ligand, or was on Mo or a silicide.", "A random 162 steps were searched again on PET-MAD alone, about three times as hard and from another seed. In rev-vdW-DF2 its top was over 0.1 eV lower (about 14% of a typical barrier) in 24, and that much higher in 11. Only 10 of the lower ones were converged saddles that lead to the products, and those were at most 0.5 eV lower.", "As a test of the program alone, VASP made r²SCAN+rVV10 single points on the same structures for 1099 steps of smaller fragments without spin. Its barriers differed from our DFT code's by a mean 0.004 eV (0.6% of their mean size), and by at most 0.03."], "outcome": "The top is a saddle that was converged on DFT's forces, with a negative curvature along its mode. DFT relaxations from its two sides gave the structures before and after it. Those could stop at 0.05 eV/Å, so either may be a shelf and no true minimum.", "top_above_the_reactants_eV": {"rev-vdW-DF2": 1.26, "r²SCAN+rVV10": 1.33, "optB88-vdW": 1.32, "RPBE": 1.31, "range": "0.07 eV, 5% of their mean size (0.07 eV without RPBE)"}, "top_above_the_free_molecule_eV": {"rev-vdW-DF2": 0.65, "r²SCAN+rVV10": 0.64, "optB88-vdW": 0.7, "RPBE": 1.23, "range": "0.59 eV, 73% of their mean size (0.06 eV without RPBE)", "signs": "agree"}, "reaction_energy_eV": {"rev-vdW-DF2": -0.38, "r²SCAN+rVV10": -0.48, "optB88-vdW": -0.35, "RPBE": -0.08, "range": "0.40 eV, 124% of their mean size (0.13 eV without RPBE)", "signs": "agree"}, "rates": {"about": "By transition-state theory, at kT/h over the highest in free energy of the top and the two sides, with no tunnelling, diffusion or count of equivalent paths. Where two fragments meet, a constant is per site, and is to be multiplied by both coverages. The adsorbate's atoms vibrate harmonically on a rigid slab, with imaginary modes and those under 50 cm⁻¹ raised to that, which understates the entropy of what is loosely bound.", "°C": [200, 300, 400], "forward": {"rev-vdW-DF2_zero_point_change_to_the_top_eV": -0.17, "rev-vdW-DF2_prefactor_over_the_top_at_300_°C_per_s": "2.1e+12", "log10_rate_constant_per_s": {"rev-vdW-DF2": [0.7, 2.7, 4.2], "r²SCAN+rVV10": [-0.1, 2.1, 3.7], "optB88-vdW": [0.0, 2.2, 3.7], "RPBE": [0.2, 2.3, 3.9], "range": [0.8, 0.6, 0.5], "range_without_RPBE": [0.8, 0.6, 0.5]}}, "backward": {"rev-vdW-DF2_zero_point_change_to_the_top_eV": -0.06, "rev-vdW-DF2_prefactor_over_the_top_at_300_°C_per_s": "5.1e+13", "log10_rate_constant_per_s": {"rev-vdW-DF2": [-3.2, -0.2, 1.9], "r²SCAN+rVV10": [-5.1, -1.7, 0.6], "optB88-vdW": [-3.7, -0.5, 1.6], "RPBE": [-0.5, 2.0, 3.8], "range": [4.6, 3.7, 3.2], "range_without_RPBE": [1.9, 1.5, 1.3]}}, "from_the_gas": {"about": "Of an ideal gas that is trapped at every collision, and then either leaves or takes this step, on 15 sites a nm².", "collisions_per_site_and_s_at_10_Pa": [14000.0, 13000.0, 12000.0], "log10_chance_per_collision": {"rev-vdW-DF2": [-9.7, -8.6, -7.8], "r²SCAN+rVV10": [-9.6, -8.5, -7.7], "optB88-vdW": [-10.2, -9.0, -8.1], "RPBE": [-15.9, -13.7, -12.1], "range": [6.3, 5.2, 4.4], "range_without_RPBE": [0.6, 0.5, 0.4]}}}, "in_rev-vdW-DF2": {"apart": {"CH3OH*": "O to 1 Nb", "CH2OH*": "C to 1 Si; O to 1 Nb", "H*": "H to 1 Nb and 1 Si"}, "along_the_path": {"before": {"eV_against_the_top_on_the_structures_mesh": -1.18, "parting_C1–H4_Å": 1.1, "bonded": "O to 1 Nb"}, "top": {"eV_against_the_top_on_the_structures_mesh": 0.0, "parting_C1–H4_Å": 1.72, "bonded": "C to 1 Nb; H to 1 Nb and 1 Si"}, "after": {"eV_against_the_top_on_the_structures_mesh": -0.53, "parting_C1–H4_Å": 2.82, "bonded": "C to 1 Nb and 1 Si; H to 1 Nb; H to 1 Nb and 1 Si"}}, "at_the_top": {"bonds_to_the_slab_Å": {"C1–Nb(s)": [2.64], "H4–Si(s)": [1.73], "H4–Nb(s)": [1.92]}, "own_bonds_Å": {"C1–H2": 1.09, "C1–H3": 1.1, "C1–O5": 1.38, "O5–H6": 0.98}, "bader_charge_e": -0.48, "bader_charges_e": {"C1": 0.34, "H2": 0.04, "H3": 0.04, "H4": -0.37, "O5": -1.06, "H6": 0.54}, "work_function_eV": {"clean": 4.98, "with_it": 4.88}, "d_band_centre_of_the_bonded_atoms_when_clean_eV": 0.64, "largest_move_of_a_slab_atom_Å": 0.14, "wavenumbers_cm-1": "557i 68 95 148 245 318 463 735 748 985 1084 1124 1324 1405 1484 2955 3049 3509", "structure_Å": "C1 0.00 0.00 1.99; H2 -0.12 -0.94 2.54; H3 1.05 0.33 2.01; H4 -1.07 -0.73 0.85; O5 -0.91 0.92 2.47; H6 -0.76 1.78 2.02; Nb(s) 0.04 -0.26 -0.64; Si(s) -2.31 -1.48 -0.09"}}, "notes": ["No barrier was sought between the gas and its adsorbed state."], "run_times": ["a search for a fragment's poses with the learned potential PET-MAD (93 atoms): 346 s on 16 vCPUs (AMD EPYC).", "a search for a step's saddles with the learned potential PET-MAD (93 atoms): 1,018 s on 16 vCPUs (AMD EPYC).", "rev-vdW-DF2 search for a saddle and its ends in our DFT code, with the learned potential PET-MAD choosing the steps, 2 runs (93 atoms): 511 to 776 s each on 16 vCPUs (AMD EPYC).", "rev-vdW-DF2 relaxation of a slab in our DFT code (87 atoms): 33 s on 16 vCPUs (AMD EPYC).", "rev-vdW-DF2 single point on a slab in our DFT code, with a search for lower electronic states, 3 runs (87 to 93 atoms): 16 to 261 s each on 16 vCPUs (AMD EPYC).", "r²SCAN+rVV10 single point on a slab in our DFT code, with a search for lower electronic states, 2 runs (87 to 93 atoms): 89 to 135 s each on 16 vCPUs (AMD EPYC).", "optB88-vdW single point on a slab in our DFT code, with a search for lower electronic states, 2 runs (87 to 93 atoms): 48 to 51 s each on 16 vCPUs (AMD EPYC).", "RPBE single point on a slab in our DFT code, with a search for lower electronic states, 2 runs (87 to 93 atoms): 24 to 35 s each on 16 vCPUs (AMD EPYC).", "searches for saddles and their ends with a learned potential, and not DFT (93 atoms): 27 s on one shared H100.", "rev-vdW-DF2 force constants of an adsorbate by finite differences in our DFT code (93 atoms): 441 s on 16 vCPUs (AMD EPYC)."]}